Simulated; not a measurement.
{"formula": "Cs2Cu2NiF6", "space_group": "C2/m", "property": "magnetic ground state among collinear orders", "method": {"name": "r²SCAN+U (U = 2.4 eV on Ni)", "program": "dft", "known_error": "On oxides and halides with a U in our tests, it told rightly whether a magnet has a net moment or is an antiferromagnet in 158 of 184, missed measured ordered moments by 0.3 μB on average, and gave an order to 10 of 11 that really have none. Its competing phases and elements may have used any of our builds. Put on one zero, their energies agreed within 0.13 meV per atom in nine of ten, but about one magnetic run in fifty ended in another state."}, "notes": ["The moments are spins alone, and a site's is that within a sphere whose radius is about 0.4 of its atom's shortest bond.", "In our tests on five chlorides and bromides, the gap in r²SCAN with a U was up to 1.5 eV too narrow. We have tested no fluoride, whose gap may be several eV too narrow."], "caution": "Some of these results are doubtful; see the notes after them.", "structure": {"cell": {"a": 10.461, "b": 6.325, "c": 6.29, "beta": 118.66}, "sites": [["Cs", "4i", 0.2298, 0, 0.6865], ["Cu", "4i", 0.4402, 0, 0.2722], ["Ni", "2a", 0, 0, 0], ["F", "4i", 0.2198, 0, 0.1868], ["F", "8j", 0.0039, 0.2203, 0.7677]], "relaxed_in": "r²SCAN+U (U = 2.4 eV on Ni)", "starting_structure": "a calculated one from the Alexandria database"}, "values": {"magnetic_order": "antiferromagnetic", "kind_of_order_is_decided_in_this_method": true, "net_moment_μB_per_formula_unit": 0.0, "site_moments_μB": {"Ni": [1.74, -1.74]}, "list_of_orders": [{"order": "the ground state's order (spins opposed in all of the Ni–Ni pairs at 6.11 Å, all at 6.29 Å and none at 6.32 Å)", "energy_meV_per_magnetic_atom": -3.3}, {"order": "spins opposed in all of the Ni–Ni pairs at 6.11 Å, none at 6.29 Å and none at 6.32 Å", "energy_meV_per_magnetic_atom": -2.4}, {"order": "spins opposed in half of the Ni–Ni pairs at 6.11 Å, all at 6.29 Å and all at 6.32 Å", "energy_meV_per_magnetic_atom": -2.2}, {"order": "spins opposed in half of the Ni–Ni pairs at 6.11 Å, none at 6.29 Å and all at 6.32 Å", "energy_meV_per_magnetic_atom": -1.6}, {"order": "parallel spins", "energy_meV_per_magnetic_atom": 0}]}, "ground_state": {"method": "r²SCAN+U", "program": "dft", "energy_above_hull_meV_per_atom": 150}, "notes_on_the_results": {"notes": ["By their coarse meshes of k-points, the list's energies can be several meV off.", "Spins are opposed in all of the Ni–Ni pairs at 6.11 Å and in all at 6.29 Å. With its spins parallel, the net moment is 2.00 μB per formula unit, which counts the spin outside the spheres too.", "This is the lowest state found from seven collinear starts. The list's distances and energies, per Ni, are from rougher runs with fewer k-points, on the structure relaxed from parallel spins. With the full k-points, and relaxed only where that promised a gain, this state lies 3.3 meV per Ni below parallel spins. Relaxing this order promised next to no gain, so its structure is the one to which the parallel start relaxed. The list leaves out further states, from −1.6 up."]}}